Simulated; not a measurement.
{"formula": "InP", "space_group": "F-43m", "property": "the optical frequencies, with the atoms that move in each", "method": {"name": "lattice dynamics at Γ, starting from the crystal as relaxed in PBEsol", "program": "our DFT code", "run_in": "PBEsol", "as_run": ["Our DFT code calculated the vibrations at Γ by perturbation theory in PBEsol, for the relaxed crystal."], "in_general": "The harmonic frequencies at the zone centre of the primitive cell are calculated in the ground state's own method and magnetic order, for a metal or an insulator. They leave out the longitudinal shift, anharmonicity and the rest of the zone, so they can't show that a crystal is stable. Against 15 or more crystals' measurements, r²SCAN's and HSE06's highest frequency was typically 2 or 3% off, more if soft. Our DFT code gives the force constants, or VASP the forces on displaced atoms, from which our own scripts take them. The scripts impose the crystal's symmetry and the acoustic sum rule, and find the modes."}, "notes": ["Our DFT code calculated the vibrations at Γ by perturbation theory in PBEsol, for the relaxed crystal."], "values": {"lowest_optical_vibration_at_Γ_in_cm⁻¹": 296, "highest_vibration_at_Γ_without_the_longitudinal_shift_in_cm⁻¹": 296}, "structure": {"cell": {"a": 5.878}, "sites": [["In", "4a", 0, 0, 0], ["P", "4c", 0.25, 0.25, 0.25]], "relaxed_in": "PBEsol", "starting_structure": "a measured one from the Crystallography Open Database"}, "notes_on_the_results": {"notes": ["Optical vibrations at Γ in cm⁻¹: 296 (×3). Its kinetic energy is 79% P and 21% In. In a polar crystal these are the transverse frequencies.", "Each element's frequency in cm⁻¹, if one of its atoms moved in every primitive cell, all in step, with the other atoms held, as a root mean square over sites and directions: In 137 and P 263. The root mean square of all the frequencies at Γ, with the three acoustic ones as zero, is 210 cm⁻¹."]}, "run_times": {"this_calculation": ["Our DFT code, PBEsol DFPT Γ-point phonons with their ground state (2 atoms, 9×9×9 k-mesh): 7 s on 4 vCPUs (Intel Xeon)."]}}